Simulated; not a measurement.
{"formula": "CuTa2O6", "space_group": "C2/m", "property": "magnetic ground state among collinear orders", "method": {"name": "r²SCAN+U (U = 3 eV on Cu)", "program": "dft", "known_error": "It can choose the wrong order, or give one to a crystal that really has none, and on three antiferromagnets of divalent Cu in our tests, r²SCAN with a U made the strongest coupling 1.3 to 1.9 times the measured one. Its competing phases and elements may have used any of our builds. Put on one zero, their energies agreed within 0.13 meV per atom in nine of ten, but about one magnetic run in fifty ended in another state."}, "notes": ["The moments are spins alone, and a site's is that within a sphere whose radius is about 0.4 of its atom's shortest bond.", "A label such as O1 counts that element's sites, in the structure's order.", "The values with spin–orbit coupling rest on a further run, with no atom moved and the spins started along c. All the others leave it out.", "In our tests on ten oxides and oxychlorides of divalent Cu, the gap in r²SCAN with a U missed measured ones by 0.4 eV on average, and was from 1.0 too narrow to 0.4 too wide."], "caution": "Some of these results are doubtful; see the notes after them.", "values": {"magnetic_order": "antiferromagnetic", "kind_of_order_is_decided_in_this_method": true, "net_moment_μB_per_formula_unit": 0.0, "site_moments_μB": {"Cu": [0.74, -0.74], "O1": [0.04, -0.04], "O3": [0.04, -0.04]}, "with_spin_orbit": {"sizes_of_spin_moments_μB": {"Cu": 0.73}}, "without_it_on_the_same_k_points": {"sizes_of_spin_moments_μB": {"Cu": 0.74}}, "list_of_orders": [{"order": "the ground state's order (spins opposed in none of the Cu–Cu pairs at 3.79 Å, all at 5.25 Å and all at 6.40 Å)", "energy_meV_per_magnetic_atom": -4.9}, {"order": "spins opposed in none of the Cu–Cu pairs at 3.79 Å, none at 5.25 Å and all at 6.40 Å", "energy_meV_per_magnetic_atom": -4.8}, {"order": "spins opposed in all of the Cu–Cu pairs at 3.79 Å, half at 5.25 Å and all at 6.40 Å", "energy_meV_per_magnetic_atom": -3.7}, {"order": "spins opposed in none of the Cu–Cu pairs at 3.79 Å, all at 5.25 Å and none at 6.40 Å", "energy_meV_per_magnetic_atom": -0.8}, {"order": "parallel spins", "energy_meV_per_magnetic_atom": 0}]}, "structure": {"cell": {"a": 9.785, "b": 3.786, "c": 6.4, "beta": 113.83}, "sites": [["Cu", "2a", 0, 0, 0], ["Ta", "4i", 0.1832, 0, 0.6492], ["O", "4i", 0.011, 0, 0.7107], ["O", "4i", 0.3035, 0, 0.4296], ["O", "4i", 0.345, 0, 0.9154]], "relaxed_in": "r²SCAN+U (U = 3 eV on Cu)", "starting_structure": "a calculated one from the Open Quantum Materials Database"}, "ground_state": {"method": "r²SCAN+U", "program": "dft", "energy_above_hull_meV_per_atom": 79}, "notes_on_the_results": {"notes": ["By their coarse meshes of k-points, the list's energies can be several meV off.", "The crystal lies 79 meV per atom above another structure of this formula, one from OQMD in space group Pmmm.", "Spins are parallel out to 3.79 Å, and opposed in all of the Cu–Cu pairs at 5.25 Å and in all at 6.40 Å.", "This is the lowest state found from seven collinear starts. The list's distances and energies, per Cu, are from rougher runs with fewer k-points, on the structure relaxed from parallel spins. With the full k-points, and relaxed only where that promised a gain, this state lies 4.9 meV per Cu below parallel spins. Relaxing this order promised next to no gain, so its structure is the one to which the parallel start relaxed. The list leaves out further states, from +0.4 up.", "The electrons with a U may settle in several states, and this is the lowest that a search found in this cell."]}}